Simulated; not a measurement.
{"formula": "La7PtCl12", "space_group": "R-3", "property": "orbital make-up of the electronic states", "method": {"name": "r²SCAN+rVV10, with Löwdin's projections of the states", "program": "our DFT code", "known_error": "In our tests on 61 crystals, our DFT code and VASP agreed within 0.05 eV on a centre and 1 point on a share nine times in ten, but another choice of orbitals often changes a share by 10 to 60% of itself, and typically moves a centre by 0.1 eV, or by 0.3 for an early metal's d and 0.7 for a metal's p."}, "notes": ["Our DFT code projects the states on free atoms' orbitals, made orthogonal by Löwdin's method, and our own script averages over energy, so counts and shares are approximate.", "A shell's centre is the mean energy of the middle 80% of its filled states, over all its element's atoms, and its marks are the means around their 10% and 90% points. Its count includes its share of the bonds, so a formally empty shell has one too.", "Energies are from the Fermi level, and states are counted down to −12 eV, or −17 for La 5d and Cl 3p. A shell may have gaps between its marks, so its centre is a mean and needn't be a level. Weight in a distant band can pull a mark far out, and the centre too.", "Densities of states are of both spins, and are converged to about 5%, except beside narrow peaks and in dips. Those at the Fermi level are averaged over about 0.1 eV, so beside a steep edge they take in its tail.", "The rest of the states lies in shells that aren't named, such as most elements' outer s, or in no orbital, as between the atoms. Most metals' empty p shells aren't projected on, so their neighbours' counts and shares take in part of that weight.", "The d shell of La is wide enough to take in part of the neighbours' states, so its weight in the filled states and at the Fermi level can be too high.", "The f shell of La is empty in the free atom, so its count is mixed in from other states, and its weight in the filled states and at the Fermi level depends much on the projection.", "These states are calculated without spin–orbit coupling, which would split Pt 5d."], "values": {"filled_shells": {"La 5d": {"electrons_per_atom": 1.7, "centre_eV": -3.41, "lower_mark_eV": -6.5, "upper_mark_eV": -0.2}, "La 4f": {"electrons_per_atom": 0.2, "centre_eV": -3.45, "lower_mark_eV": -6.0, "upper_mark_eV": -0.2}, "Pt 5d": {"electrons_per_atom": 8.5, "centre_eV": -4.06, "lower_mark_eV": -4.2, "upper_mark_eV": -3.9}, "Cl 3p": {"electrons_per_atom": 5.4, "centre_eV": -5.84, "lower_mark_eV": -6.5, "upper_mark_eV": -5.2}}, "states_at_the_fermi_level_per_eV_per_atom": 0.25, "mean_states_per_eV_per_atom_in_ranges_from_the_fermi_level": {"−1.5 to 0 eV": 0.23, "−0.3 to 0 eV": 0.48, "0 to 0.3 eV": 0.83, "0 to 1.5 eV": 2.11}, "shares_at_the_fermi_level_percent": {"La 5d": 73, "La 4f": 11, "Cl 3p": 5, "Pt 5d": 2, "the rest": 9}, "states_at_the_fermi_level_per_eV_per_atom_of_its_element": {"La 5d": 0.53, "La 4f": 0.079, "Pt 5d": 0.13, "Cl 3p": 0.023}}, "structure": {"cell": {"a": 15.046, "c": 9.762}, "sites": [["La", "3a", 0, 0, 0], ["La", "18f", 0.0345, 0.1686, 0.3288], ["Pt", "3b", 0, 0, 0.5], ["Cl", "18f", 0.0301, 0.578, 0.1605], ["Cl", "18f", 0.0395, 0.1819, 0.8505]], "relaxed_in": "r²SCAN+rVV10", "starting_structure": "a calculated one from the Alexandria database"}, "ground_state": {"method": "r²SCAN+rVV10", "program": "our DFT code", "energy_above_hull_meV_per_atom": 92, "magnetic_order": "none"}, "notes_on_the_results": {"notes": ["Within 1.5 eV of the Fermi level the density of states, per eV and atom and averaged over about 0.1 eV, is highest (9.86) at the upper end of that range. Unaveraged, it is under 0.002, as in a gap or a very light band, from about −3.48 to −0.83 eV."]}, "run_times": {"this_property": ["Our DFT code, r²SCAN+rVV10 single point with density of states (20 atoms, 5×5×5 k-mesh, 9×9×9 k-mesh for the density of states): 92 s on 16 vCPUs (Intel Xeon)."]}}